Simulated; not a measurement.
{"formula": "RbV3O6(SeO3)2", "space_group": "P6_3", "property": "spontaneous polarisation and its reversal", "method": {"name": "r²SCAN, with a search for a non-polar structure from which the Berry phase could be followed, at 0 K", "program": "The DFT code, with our own scripts for that search", "known_error": "In our tests on eight crystals a second program repeated the reference's energy within about 4 meV per atom, but those references all had sound paths to their crystals, and lay less than 200 meV per atom above them."}, "notes": ["The reference was relaxed with its symmetry held, and is given with its own axes, origin and order of sites.", "Of six far references that were found, DFT was given only the two that a learned potential, PET-OMat, chose after relaxing each itself. No value here is the potential's.", "References were sought only in the crystal's primitive cell. An antipolar order that needs a larger cell wasn't tried, and could lie far lower, even below the crystal.", "The remaining notes are on the crystal's structure and ground state.", "In a chromate or an alkali metal's vanadate, the gap in r²SCAN can be too wide, as four were by 15 to 23% in our tests."], "caution": "Some of these results are doubtful; see the notes after them.", "values": {"spontaneous_polarisation_μC_per_cm2": null, "switching_barrier_upper_bound_meV_per_atom": null, "polar_well_depth_upper_bound_meV_per_atom": null, "ideal_switching_field_upper_bound_MV_per_cm": null, "reference_energy_above_the_crystal_meV_per_atom": 522, "reference_structure": {"space_group": "P6_322", "cell": {"a": 8.6, "c": 10.484}, "sites": [["Rb", "2c", "1/3", "2/3", 0.25], ["V", "6g", 0.1869, 0, 0], ["Se", "2b", 0, 0, 0.25], ["Se", "2d", "1/3", "2/3", 0.75], ["O", "6g", 0.3727, 0, 0], ["O", "6h", 0.7739, 0.5478, 0.25], ["O", "12i", 0.0072, 0.1739, 0.3854]]}}, "structure": {"cell": {"a": 7.095, "c": 11.555}, "sites": [["Rb", "2b", "1/3", "2/3", 0.0123], ["V", "6c", 0.122, 0.3334, 0.6868], ["Se", "2a", 0, 0, 0.4075], ["Se", "2b", "1/3", "2/3", 0.4622], ["O", "6c", 0.0811, 0.5386, 0.7129], ["O", "6c", 0.1183, 0.8668, 0.8434], ["O", "6c", 0.1228, 0.8705, 0.1547], ["O", "6c", 0.199, 0.7832, 0.525]], "relaxed_in": "r²SCAN", "starting_structure": "a measured one from the Crystallography Open Database"}, "ground_state": {"method": "r²SCAN", "program": "dft", "energy_above_hull_meV_per_atom": 0, "magnetic_order": "none"}, "notes_on_the_results": {"notes": ["Those differ slightly, which adds to the error of any difference between the runs, and can by itself fail a check.", "No polarisation or barrier is given. The reference is a non-polar structure halfway to the reversed crystal, but it has no gap, or one under 0.15 eV, in r²SCAN (whose gaps are usually too narrow). Each atom is taken straight to a nearby place of its kind in the reversed copy, so routes on which a group turns far, and most on which layers slide, aren't tried.", "The reference lies so high that it says little of how firmly the crystal is polar, and no depth is given for the polar well.", "The search went on to far references, which take a large shear, or a shift of over 1.2 Å for some atom or 0.56 Å as a root mean square. Their paths' values are printed only for comparison, since a real crystal may well not switch by so long a route.", "A far one, in space group P-1, lies 103 meV per atom above the crystal. Its unrelaxed path's barrier is 860 meV per atom, and it carries 25.3 μC/cm².", "A far one, in space group C2/c, lies 403 meV per atom above the crystal. It gives no firm polarisation, since it has no gap, or one under 0.15 eV, in r²SCAN (whose gaps are usually too narrow). Followed across the little gap that is left, its path gives a polarisation of 6.9 μC/cm² along −c and a barrier of at most 522 meV per atom, which are too unsure to be given as values."]}, "run_times": {"this_property": ["r²SCAN relaxation, 7 runs (36 atoms): from 10 s (18 k-points, 2 steps) to 64 s (24 k-points, 17 steps) on 16 vCPUs, summing to 4.2 min.", "The learned potential PET-OMat, screening of polarisation-switching paths (36 atoms, 6 paths): 72 s on 4 vCPUs (Intel Xeon).", "r²SCAN single point, 2 runs (36 atoms): 30 s (196 k-points) and 36 s (80 k-points) on 16 vCPUs (AMD EPYC).", "r²SCAN single point with band energies, 5 runs (36 atoms): from 12 s (18 k-points, bands at 15 k-points) to 51 s (96 k-points, bands at 151 k-points) on 16 vCPUs, summing to 2.4 min.", "r²SCAN single point with Berry-phase polarisation, 16 runs (36 atoms, 48 k-points): 18 to 36 s each on 16 vCPUs, summing to 6.8 min.", "r²SCAN single point with Berry-phase polarisation (36 atoms, 48 k-points): 32 s on 4 vCPUs (Intel Xeon).", "r²SCAN single point with Berry-phase polarisation, 5 runs (36 atoms, 48 k-points): 2.0 to 2.8 min each on 16 vCPUs, summing to 12 min.", "Together these used 7.1 vCPU-hours."]}}